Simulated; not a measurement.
{"formula": "CaMg(CO3)2", "space_group": "R-3", "property": "Seebeck coefficient against doping and temperature", "of": {"carriers": "electrons"}, "method": {"name": "Boltzmann equation at a constant relaxation time, on r²SCAN's bands with spin–orbit coupling", "program": "The DFT code and BoltzTraP2 26.3.1"}, "notes": ["BoltzTraP2 interpolated the bands from 315 k-points that symmetry leaves distinct, and misses further points near the edges by about 1 meV.", "Each mass is that of one parabolic band with as many electrons and the same conductivity or Seebeck coefficient.", "The values without an axis are for grains of all orientations side by side.", "While one sign of carrier conducts, the coefficient depends on how the relaxation time changes with energy, and not on its length. The second set of values has scattering in proportion to the density of states, which in doped crystals missed measurements by more, nearly always falling short, and sometimes had the wrong sign.", "Doping only moves the Fermi level in the static crystal's bands, which is crude at 10²¹ per cm³. Phonon drag and polarons are left out, and whether the crystal can be so doped or so heated isn't calculated.", "The remaining notes are on the crystal's structure and ground state.", "The gap in r²SCAN is typically 20 to 30% too narrow, by our tests."], "caution": "Some of these results are doubtful; see the notes after them.", "values": {"net_doping_per_cm3": [1e+18, 1e+19, 1e+20, 1e+21], "seebeck_coefficient_microvolt_per_K": {"300 K": [-605, -407, -215, -76], "600 K": [-701, -503, -308, -137], "900 K": [-762, -563, -367, -183]}, "seebeck_coefficient_with_scattering_by_density_of_states_microvolt_per_K": {"300 K": [-561, -364, -173, -30], "600 K": [-639, -441, -245, -69], "900 K": [-691, -492, -295, -110]}, "seebeck_coefficient_by_axis_microvolt_per_K": {"a": {"300 K": [-601, -403, -210, -69], "600 K": [-694, -496, -301, -132], "900 K": [-758, -560, -364, -183]}, "c": {"300 K": [-620, -423, -233, -91], "600 K": [-723, -524, -328, -147], "900 K": [-771, -573, -375, -184]}}, "conductivity_over_relaxation_time_1e18_per_ohm_m_s": {"300 K": [0.014, 0.14, 1.4, 13], "600 K": [0.013, 0.13, 1.3, 11], "900 K": [0.011, 0.11, 1.0, 9.4]}, "conductivity_over_relaxation_time_by_axis_1e18_per_ohm_m_s": {"a": {"300 K": [0.017, 0.17, 1.6, 14], "600 K": [0.014, 0.14, 1.4, 12], "900 K": [0.012, 0.12, 1.1, 10]}, "c": {"300 K": [0.009, 0.09, 0.91, 11], "600 K": [0.0095, 0.096, 0.96, 9.7], "900 K": [0.0086, 0.086, 0.85, 8.0]}}, "fermi_level_above_the_conduction_band_bottom_eV": {"300 K": [-0.12, -0.06, 0.01, 0.13], "600 K": [-0.3, -0.18, -0.05, 0.11], "900 K": [-0.5, -0.32, -0.14, 0.06]}, "conductivity_mass_in_electron_masses": {"300 K": [2.0, 2.0, 2.0, 2.2], "600 K": [2.2, 2.2, 2.2, 2.5], "900 K": [2.7, 2.7, 2.7, 3.0]}, "seebeck_mass_in_electron_masses": {"300 K": [2.4, 2.4, 2.4, 2.6], "600 K": [2.5, 2.5, 2.5, 2.7], "900 K": [2.7, 2.7, 2.7, 2.8]}, "highest_power_factor_over_relaxation_time_1e10_W_per_m_K2_s": {"300 K": 7.5, "600 K": 21, "900 K": 31}, "doping_at_that_power_factor_per_cm3": {"300 K": 4e+20, "600 K": 1e+21, "900 K": 1e+21}, "seebeck_coefficient_at_that_power_factor_microvolt_per_K": {"300 K": -123, "600 K": -139, "900 K": -183}, "gap_of_these_bands_eV": 5.87}, "structure": {"cell": {"a": 4.81, "c": 15.937}, "sites": [["Ca", "3a", 0, 0, 0], ["Mg", "3b", 0, 0, 0.5], ["C", "6c", 0, 0, 0.2427], ["O", "18f", 0.0342, 0.2826, 0.2437]], "relaxed_in": "r²SCAN", "starting_structure": "a measured one from the Crystallography Open Database"}, "ground_state": {"method": "r²SCAN", "program": "dft", "energy_above_hull_meV_per_atom": 0, "magnetic_order": "none"}, "notes_on_the_results": {"notes": ["The bands have a gap of 5.87 eV, against a gap of 5.87 eV without spin–orbit coupling.", "Within 0.3 eV of their bottom, the conduction bands have minima at the zone-boundary point k = (0, 0, 1.5) (one valley) and at the zone-boundary point k = (0, 0, 1.5) (one valley, 0.10 eV higher). Here k is in the reciprocal axes of the conventional cell. Valleys with a barrier of under 15 meV between them count as one.", "The highest power factor is sought among the dopings of 10¹⁷ to 10²¹ per cm³ that give the coefficient the carriers' own sign, and leave the Fermi level within 0.5 eV of the gap. At 900 K it is still rising at one of those limits."], "on_the_method": {"known_error": "In our only tests with gaps over 1 eV in r²SCAN, on three oxides and TiCoSb, whose gaps reach 2.2 eV, it fell short of all 14 measured coefficients, typically by a third."}}, "run_times": {"this_property": ["r²SCAN+SOC single point with band energies, 2 runs (10 atoms, 98 k-points): 8 s (bands at 74 k-points) and 22 s (bands at 281 k-points) on 16 vCPUs (AMD EPYC).", "BoltzTraP2, band interpolation and Boltzmann transport (10 atoms, 9 bands, 315 irreducible k-points): 6 s on 4 vCPUs (AMD EPYC).", "BoltzTraP2, band interpolation and search for valleys (10 atoms, 9 bands, 315 irreducible k-points): 3 s on 4 vCPUs (AMD EPYC).", "Together these used 8.6 vCPU-minutes."]}}